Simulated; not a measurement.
{"formula": "C10H16Cl4Se", "space_group": "C2/c", "property": "refractive index and optical absorption", "method": {"name": "r²SCAN+rVV10 by independent particles, moved to HSE06's gap, without excitons, local fields, phonons or spin–orbit coupling", "program": "dft", "known_error": "In our tests on three crystals of molecules or rare-gas atoms the refractive index was 6 to 9% too high, partly because their relaxed cells are denser than the measured ones."}, "notes": ["Local fields, which are strong in a molecule or a molecular ion, would lower the index most along its bonds, and can halve the birefringence.", "The onsets rest on HSE06's gap, which is too narrow in such crystals, and leave out excitons, which lower a real edge and so take back much of that error, or reverse it. In our two tests, that gap lay 0.3 and 0.4 eV above the measured edge of absorption.", "The remaining notes are on the crystal's structure and ground state.", "In a crystal of molecules, the gap in r²SCAN+rVV10 was typically 35 to 45% narrower than by G₀W₀ in our tests."], "values": {"refractive_index_at_long_wavelengths": 1.79, "electronic_permittivity": 3.2, "refractive_index_at_589_nm": 1.83, "refractive_index_at_589_nm_by_polarisation": {"along b": 1.73, "at 16° from a": 1.74, "at 28° from c": 1.99}, "birefringence_at_long_wavelengths": 0.222, "birefringence_at_589_nm": 0.264, "abbe_number": 30, "onset_of_direct_absorption_at_1_per_μm_eV": 4.73, "onset_above_band_gap_eV": 0.02, "onset_of_direct_absorption_at_10_per_μm_eV": 4.77, "direct_absorption_at_589_nm_per_μm": 0, "efficiency_of_an_ideal_solar_cell_0.5_μm_thick_by_direct_absorption_percent": 0.0}, "structure": {"cell": {"a": 20.424, "b": 5.931, "c": 14.697, "beta": 133.8}, "sites": [["C", "8f", 0.0558, 0.0413, 0.2063], ["C", "8f", 0.0918, 0.2547, 0.2886], ["C", "8f", 0.1048, 0.0374, 0.1606], ["C", "8f", 0.1502, 0.3748, 0.274], ["C", "8f", 0.1895, 0.1816, 0.2566], ["H", "8f", 0.0177, 0.0386, 0.3723], ["H", "8f", 0.0622, 0.1167, 0.0679], ["H", "8f", 0.0753, 0.1036, 0.7665], ["H", "8f", 0.1091, 0.4827, 0.1906], ["H", "8f", 0.1202, 0.1333, 0.6526], ["H", "8f", 0.1318, 0.2158, 0.3873], ["H", "8f", 0.2203, 0.2399, 0.2231], ["H", "8f", 0.2404, 0.0919, 0.3458], ["Se", "4e", 0, 0.4676, 0.25], ["Cl", "8f", 0.0745, 0.4827, 0.4661], ["Cl", "8f", 0.233, 0.4421, 0.905]], "relaxed_in": "r²SCAN+rVV10", "starting_structure": "a measured one from the Crystallography Open Database"}, "ground_state": {"method": "r²SCAN+rVV10", "program": "dft", "energy_above_hull_meV_per_atom": 85, "magnetic_order": "none"}, "notes_on_the_results": {"notes": ["Every transition is moved up by 0.85 eV, which makes the least direct gap 4.73 eV, as in HSE06. The band gap in HSE06 is 4.71 eV, and without phonons nothing is absorbed between the two.", "The transition across r²SCAN+rVV10's least direct gap, at Γ, is allowed: its Kane energy 2|p|²/m is 1.49 eV, as a mean over polarisations. That is summed over the 2 transitions within about 0.03 eV of the lowest.", "Some polarisation reaches 1 per μm at 4.73 eV, and at 5.40 eV all of them do, a spread of 0.67 eV. The first polarisation lies at 24° from c and the last at 19° from a, 89° apart.", "Up to 12 eV, the mean ε₂, smoothed by 0.1 eV, has 5 peaks, of which the lowest in energy and the most prominent are 3.7 at 4.9 eV, 3.5 at 5.8 eV, 1.4 at 6.4 eV and 4.1 at 10.0 eV."]}, "run_times": {"this_property": ["HSE06 single point with band energies (62 atoms, 10 k-points, bands at 5 k-points): 65 s on 16 vCPUs (Intel Xeon).", "r²SCAN+rVV10 single point with independent-particle optics (62 atoms, 24 k-points, 253 bands, k·p interpolation between the k-points): 78 s on 16 vCPUs (Intel Xeon).", "r²SCAN+rVV10 single point with independent-particle optics (62 atoms, 24 k-points, 1 k-point for the optics, 95 empty bands): 48 s on 16 vCPUs (Intel Xeon).", "Together these used 51 vCPU-minutes."]}}